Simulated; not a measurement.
{"formula": "Ti3Al", "space_group": "Pmmn", "property": "vacancy", "of": {"defect": "Al vacancy", "charge": 0}, "method": {"name": "r²SCAN supercell, relaxed in a fixed cell", "program": "dft", "known_error": "In 25 pure metals the vacancy's energy was 0.3 eV from the measured one on average and up to 1.1 eV off; no alloy or metallic compound was checked, and of magnetic compounds only two oxides, whose O vacancies were 0.3 and 0.9 eV too high."}, "notes": ["It is in an antiferromagnetic supercell of 64 atoms that repeats every 10.8 Å.", "In the compound the chemical potential of Al is at most its element's, and wherever it is lower, the vacancy costs less by as much."], "caution": "The crystal's structure or ground state is in some doubt; see the notes after the results.", "structure": {"origin_choice": 2, "cell": {"a": 4.642, "b": 5.589, "c": 5.149}, "sites": [["Ti", "2a", 0.25, 0.25, 0.1387], ["Ti", "4e", 0.25, 0.0024, 0.6524], ["Al", "2b", 0.25, 0.75, 0.1644]], "relaxed_in": "r²SCAN", "starting_structure": "a calculated one from the Open Quantum Materials Database"}, "values": {"formation_energy_with_its_atom_put_in_its_element_eV": 3.85, "the_same_with_no_atom_moved_eV": 3.88, "element_as": "fcc Al (space group Fm-3m)", "change_of_net_moment_muB": 1.0}, "ground_state": {"method": "r²SCAN", "program": "dft", "energy_above_hull_meV_per_atom": 13, "magnetic_order": "antiferromagnetic"}, "notes_on_the_results": {"notes": ["Relaxing moves the nearest atoms: 12 Ti by 0.02 Å outwards on average.", "A learned potential (PET-OMat) gave DFT its first guess, and found no other low minimum by pushing the atoms around this vacancy.", "The remaining notes are on the crystal's structure and ground state.", "The crystal lies 13 meV per atom above another structure of this formula, one from the Materials Project in space group P6_3/mmc.", "DFT often gives a metal weak moments that the real one lacks, so this one's may not be real."]}, "run_times": {"this_property": ["The learned potential PET-OMat, relaxations of a supercell with a vacancy (63 atoms, 1 defect position): 32 s on 16 vCPUs (AMD EPYC).", "r²SCAN relaxation in a fixed cell, 2 runs (16 k-points, spin-polarised, 4 steps): 1.8 min (64 atoms) and 2.1 min (63 atoms) on 16 vCPUs (AMD EPYC).", "r²SCAN single point, 3 runs (spin-polarised): from 57 s (8 atoms, 1,512 k-points) to 13 min (63 atoms, 189 k-points) on 16 vCPUs (AMD EPYC), summing to 16 min.", "r²SCAN single point (8 atoms, 128 k-points, spin-polarised): 19 s on 4 vCPUs (AMD EPYC).", "Together these used 5.6 vCPU-hours.", "Its runs, timed or not, include those on the perfect crystal, but not any shared ones behind its element's energy."]}}